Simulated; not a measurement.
{"formula": "Ce3FeInS7", "space_group": "P6_3", "property": "orbital make-up of the electronic states", "method": {"name": "r²SCAN, with Löwdin's projections of the states", "program": "our DFT code", "known_error": "In our tests on 61 crystals, our DFT code and VASP agreed within 0.05 eV on a centre and 1 point on a share nine times in ten, but another choice of orbitals often changes a share by 10 to 60% of itself, and typically moves a centre by 0.1 eV, or by 0.3 for an early metal's d and 0.7 for a metal's p."}, "notes": ["Our DFT code projects the states on free atoms' orbitals, made orthogonal by Löwdin's method, and our own script averages over energy, so counts and shares are approximate.", "A shell's centre is the mean energy of the middle 80% of its filled states, over all its element's atoms, and its marks are the means around their 10% and 90% points. Its count includes its share of the bonds, so a formally empty shell has one too.", "Energies are from the valence-band top, and states are counted down to −12 eV, or −17 for Ce 5d, In 5s, In 5p and S 3p. A shell may have gaps between its marks, so its centre is a mean and needn't be a level. Weight in a distant band can pull a mark far out, and the centre too.", "The shares of the highest filled and the lowest empty state are means over any states that are degenerate with them. Those within 0.3 eV can differ, since a flatter band nearby can outweigh that state.", "The rest of the states lies in shells that aren't named, such as most elements' outer s, or in no orbital, as between the atoms. Most metals' empty p shells aren't projected on, so their neighbours' counts and shares take in part of that weight.", "The d shell of Ce is wide enough to take in part of the neighbours' states, so its weight in the filled states can be too high.", "These states are calculated without spin–orbit coupling, which would split Ce 4f and In 5p.", "The remaining notes are on the crystal's structure and ground state.", "r²SCAN leaves the 4f electron of trivalent Ce at the Fermi level, which can make an insulator a metal. A partly filled 4f shell has several states in r²SCAN, and a calculation can end in one that is up to 0.1 eV per atom above the lowest.", "Beside the open 4f shell of trivalent Ce, Eu or Yb, the gap in r²SCAN usually opens at the 4f levels, and was 4 to 8 times too narrow in our tests on five oxides.", "r²SCAN can choose the wrong magnetic order, or give one to a crystal that really has none."], "caution": "The crystal's structure or ground state is in some doubt; see the notes after the results.", "structure": {"cell": {"a": 10.053, "c": 6.337}, "sites": [["Ce", "6c", 0.1499, 0.3733, 0], ["Fe", "2a", 0, 0, 0.3177], ["In", "2b", "1/3", "2/3", 0.4296], ["S", "2b", "1/3", "2/3", 0.8092], ["S", "6c", 0.081, 0.5671, 0.2602], ["S", "6c", 0.0962, 0.2287, 0.5794]], "relaxed_in": "r²SCAN", "starting_structure": "a measured one from the Crystallography Open Database"}, "values": {"filled_shells": {"Ce 5d": {"electrons_per_atom": 1.7, "centre_eV": null, "lower_mark_eV": null, "upper_mark_eV": -2.2}, "Ce 4f": {"electrons_per_atom": 1.2, "centre_eV": -0.37, "lower_mark_eV": -2.6, "upper_mark_eV": 0.0}, "Fe 3d": {"electrons_per_atom": 6.4, "centre_eV": -3.49, "lower_mark_eV": -5.2, "upper_mark_eV": -0.7}, "In 5s": {"electrons_per_atom": 0.9, "centre_eV": -7.54, "lower_mark_eV": -13.4, "upper_mark_eV": -4.6}, "In 5p": {"electrons_per_atom": 1.5, "centre_eV": null, "lower_mark_eV": null, "upper_mark_eV": -2.6}, "S 3p": {"electrons_per_atom": 4.7, "centre_eV": -3.28, "lower_mark_eV": -5.2, "upper_mark_eV": -1.8}}, "shares_within_0.3_eV_of_the_valence_band_top_percent": {"Ce 4f": 94, "Fe 3d": 3, "S 3p": 2, "Ce 5d": 1}, "shares_within_0.3_eV_of_the_conduction_band_bottom_percent": {"Fe 3d": 65, "Ce 4f": 16, "S 3p": 8, "Ce 5d": 7, "the rest": 4}, "shares_of_the_highest_filled_state_percent": {"Ce 4f": 95, "S 3p": 3, "Ce 5d": 1}, "shares_of_the_lowest_empty_state_percent": {"Fe 3d": 66, "Ce 4f": 12, "Ce 5d": 11, "S 3p": 7, "the rest": 4}, "other_spins_edge_below_the_valence_band_top_eV": 0.05, "other_spins_edge_above_the_conduction_band_bottom_eV": 0.01, "top_and_bottom_have_opposite_spins": true}, "ground_state": {"method": "r²SCAN", "program": "our DFT code", "energy_above_hull_meV_per_atom": 20, "magnetic_order": "ferrimagnetic", "kind_of_order_is_decided_in_this_method": false}, "notes_on_the_results": {"notes": ["Part of Ce 5d lies far down, among the s bands, which pull its lower mark down to −12.9 eV, and can pull its centre too, which comes out at −4.65 eV, so neither is given as a value.", "Part of In 5p lies far down, among the s bands, which pull its lower mark down to −12.8 eV, and can pull its centre too, which comes out at −6.57 eV, so neither is given as a value.", "The remaining notes are on the crystal's structure and ground state.", "One compound that might be among its lowest competing phases, Ce₃InS₆ (structure by analogy, space group Pnnm, with 40 atoms in its primitive cell), went uncalculated, so the energy above the hull may be too low.", "The magnetic order is undecided, since the runs disagree on how the lowest states rank.", "In its magnetic order, a distortion strains the crystal by up to 0.4% and shifts atoms by up to 0.04 Å, which is averaged out in the structure that is given."]}, "run_times": {"this_property": ["Our DFT code, r²SCAN single point with density of states, with its SCF unconverged (24 atoms, 80 k-points, 441-point k-mesh for the density of states, spin-polarised): 14 min on 16 vCPUs (AMD EPYC).", "Our DFT code, r²SCAN single point with density of states (24 atoms, 80 k-points, 441-point k-mesh for the density of states, spin-polarised): 32 min on 32 vCPUs (AMD EPYC).", "Together these used 21 vCPU-hours."]}}